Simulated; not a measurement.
{"step": "ScBr* + H* → Sc* + HBr*", "face": "ScSi(010)", "about": "Part of a network of reactions for the thermal atomic layer deposition of ScSi on itself. The slab was cut from the crystal at rev-vdW-DF2's lattice (a = 3.975, b = 9.870, c = 3.658 Å), and is 7.6 Å thick, with its lowest 50% of atoms held and Sc and Si outermost. In rev-vdW-DF2 it had the lowest surface energy of 26 endings of 9 low-index faces that aren't polar, each in its smallest cell, at chemical potentials midway between those of the film's equilibria with its two neighbouring solids. In rev-vdW-DF2's tests of this slab with Cl, CO and an adatom, a finer k-mesh than the energies' moved an energy of adsorption by up to 0.01 eV (0.6%), a wider cell (where the site was the same) by 0.007 eV (0.3%), and more held layers by 0.02 eV (1.1%), where the percentages are of those energies' mean size. Its low work function can bring the program's warning of density in the vacuum, but 7.5 Å more vacuum moved the energies of HN(CH₃)₂, CH₃ and Br by at most 0.001 eV (0.1% of their binding).", "method": "Plane-wave PAW DFT in our DFT code. rev-vdW-DF2 made the structures and vibrations, from starts that learned potentials proposed, and r²SCAN+rVV10, optB88-vdW and RPBE are single points on those structures. optB88-vdW is close kin to rev-vdW-DF2, so their agreement shows little, and RPBE has no dispersion, so it binds large fragments too weakly. A star marks what is adsorbed. Each fragment is alone in its cell on a clean face, where a film that grows is crowded and rough. Energies are electronic, with no zero-point energy unless they say so. The slab is Sc32Si32, with its lowest 32 atoms held, in a cell of 1.16 nm² by 30 Å, with a dipole correction. Its k-mesh is 2×2 shifted for structures and 3×3 for energies, which are extrapolated from a Gaussian smearing of 0.2 eV. Each energy had a search for lower electronic states. rev-vdW-DF2's also tested for a magnet, and the other methods have spin only where it found one. Wavenumbers are with the slab held still, so by the reduced mass the stretch of a bond to one of its atoms is too low, by up to about half where that atom is much the lighter. Reactants and products are each at their lowest found, and apart, from runs that aren't among those timed here. Atoms count as bonded within 1.22 times the sum of their covalent radii plus 0.1 Å, and hollows of different stacking aren't told apart.", "search": "The learned potential PET-MAD began 36 scans and 80 guesses with the bonds half made, and refined the lowest, which it also tried at 24 other places. Another learned potential climbed from 32 copies of the lowest tops. DFT tried 1 of the lowest paths, and a lower one may exist. Moves between sites and conformers are taken to be faster than the step. One calculator jumped between all these structures, which is the likely cause of any warning on its trajectory's energy.", "known_errors": ["Against 15 barriers of small molecules on Ru, Rh, Ir and NiAl, derived from measurements (three are those of functionals that match molecular beams, one of them RPBE), the mean absolute error was 0.41 eV (46% of the mean size) in rev-vdW-DF2, 0.50 (55%) in r²SCAN+rVV10, 0.35 (39%) in optB88-vdW and 0.16 (18%) in RPBE. On average rev-vdW-DF2 put the 7 from the gas 0.56 eV (77%) too low, the 5 splittings on the surface 0.29 eV (31%) too low and the 3 recombinations 0.28 eV (22%) too high. In rev-vdW-DF2, 29 differences between them of over 0.2 eV (0.87 on average) were 58% off, and 86% had the right sign. So rev-vdW-DF2 missed our pass mark (0.2 eV and 25%, with differences under 50% off and 85% right in sign). RPBE met it. Trends between faces are barely tested. No measured case had a halogen, a precursor or a large ligand, or was on Mo or a silicide.", "In all 26 whole reactions that were checked against tabulated enthalpies (of metal halides, carbonyls and RuO₄), all four methods put the way from the gaseous precursor to the film too far uphill, by a mean 1.6 to 1.9 eV a molecule (47% to 57% of the mean size). Their spread doesn't show this error, and how it's shared among the steps is unknown.", "A random 162 steps were searched again on PET-MAD alone, about three times as hard and from another seed. In rev-vdW-DF2 its top was over 0.1 eV lower (about 14% of a typical barrier) in 24, and that much higher in 11. Only 10 of the lower ones were converged saddles that lead to the products, and those were at most 0.5 eV lower.", "As a test of the program alone, VASP made r²SCAN+rVV10 single points on the same structures for 1099 steps of smaller fragments without spin. Its barriers differed from our DFT code's by a mean 0.004 eV (0.6% of their mean size), and by at most 0.03."], "outcome": "On the lowest proposed path DFT couldn't converge this step's saddle, so the barrier is only an estimate, which may be too high or too low. The top is no stationary point: DFT relaxed it with its reacting coordinates held where PET-MAD's path was highest, and with springs on any other bond within the adsorbate that was about to part. ", "reaction_energy_eV": {"rev-vdW-DF2": 3.07, "r²SCAN+rVV10": 3.46, "optB88-vdW": 3.18, "RPBE": 3.12, "range": "0.39 eV, 12% of their mean size (0.39 eV without RPBE)", "signs": "agree"}, "in_rev-vdW-DF2": {"apart": {"ScBr*": "Sc to 4 Sc and 1 Si; Br to 1 Sc", "H*": "H to 2 Sc", "Sc*": "Sc to 4 Sc and 1 Si", "HBr*": "Br to 2 Sc"}, "at_the_top": {"bonds_to_the_slab_Å": {"Sc1–Si(s)": [2.58], "Sc1–Sc(s)": [3.29, 3.32, 3.34, 3.35], "Br2–Sc(s)": [2.97, 3.09]}, "own_bonds_Å": {"Br2–H3": 1.49}, "bader_charge_e": -0.02, "bader_charges_e": {"Sc1": 0.21, "Br2": -0.29, "H3": 0.06}, "work_function_eV": {"clean": 2.93, "with_it": 3.03}, "d_band_centre_of_the_bonded_atoms_when_clean_eV": 1.38, "moment_of_the_cell_μB": 1.06, "largest_move_of_a_slab_atom_Å": 0.09, "wavenumbers_cm-1": "244i 27 59 69 79 87 199 338 1795", "structure_Å": "Sc1 0.00 0.00 2.07; Br2 -0.82 -4.32 2.47; H3 -1.67 -3.23 3.04; Si(s) 0.04 -0.01 -0.50; Sc(s) -2.61 0.01 0.07; Sc(s) 2.68 -0.01 0.06; Sc(s) 0.25 -2.66 0.08; Sc(s) -0.19 2.63 0.06; Sc(s) -2.19 -5.35 0.04"}}, "notes": ["In r²SCAN+rVV10 the top lies below the reactants or the products, so the barrier is only the rise to the higher of those."], "notes_on_the_results": {"doubts": ["The minimum just before the top, with the reactants side by side, lies 0.58 eV below them apart, so the barrier from there is that much higher."]}, "run_times": ["a search for a fragment's poses with the learned potential PET-MAD (66 atoms): 104 s on 16 vCPUs (Intel Xeon).", "a search for a step's saddles with the learned potential PET-MAD (67 atoms): 2,138 s on 16 vCPUs (AMD EPYC).", "rev-vdW-DF2 search for a saddle and its ends in our DFT code, with the learned potential PET-MAD choosing the steps, 2 runs (67 atoms): 483 to 15,359 s each on 16 vCPUs (AMD EPYC, Intel Xeon).", "rev-vdW-DF2 relaxation of a slab in our DFT code (64 atoms): 66 s on 16 vCPUs (Intel Xeon).", "rev-vdW-DF2 single point on a slab in our DFT code, with a search for lower electronic states, 3 runs (64 to 67 atoms): 24 to 612 s each on 16 vCPUs (AMD EPYC, Intel Xeon).", "r²SCAN+rVV10 single point on a slab in our DFT code, with a search for lower electronic states, 2 runs (64 to 67 atoms): 264 to 775 s each on 16 vCPUs (AMD EPYC).", "optB88-vdW single point on a slab in our DFT code, with a search for lower electronic states, 2 runs (64 to 67 atoms): 36 to 449 s each on 16 vCPUs (AMD EPYC, Intel Xeon).", "RPBE single point on a slab in our DFT code, with a search for lower electronic states, 2 runs (64 to 67 atoms): 72 to 318 s each on 16 vCPUs (AMD EPYC, Intel Xeon).", "searches for saddles and their ends with a learned potential, and not DFT (67 atoms): 56 s on one shared H100.", "rev-vdW-DF2 force constants of an adsorbate by finite differences in our DFT code (67 atoms): 846 s on 16 vCPUs (Intel Xeon)."]}